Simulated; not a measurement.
{"formula": "K2Au2P2Se6", "space_group": "C2/m", "property": "phonon spectrum", "method": {"name": "harmonic phonons by finite displacements in r²SCAN+rVV10", "program": "Our DFT code for the forces and phonopy 4.13 for the interpolation, with our own scripts for the force constants and sums", "known_error": "In our tests of r²SCAN, 11 of 136 crystals with a measured structure had an imaginary mode, and in 7 crystals whose lowest mode was at 20i to 73i cm⁻¹, VASP's lay within 9 cm⁻¹ of it."}, "notes": ["The LO–TO splitting is from Born charges and ε∞ found by perturbation theory in our DFT code with r²SCAN.", "The zone's boundary is listed only where a wave doubles the cell.", "A negative frequency is an imaginary one.", "Wavevectors q are in the reciprocal axes of the conventional cell.", "The values leave out spin–orbit coupling.", "The remaining notes are on the crystal's structure and ground state.", "The gap in r²SCAN+rVV10 is typically 20 to 30% too narrow, by our tests."], "caution": "Some of these results are doubtful; see the notes after them.", "structure": {"cell": {"a": 12.111, "b": 7.197, "c": 8.119, "beta": 115.47}, "sites": [["K", "4i", 0.2, 0, 0.7439], ["Au", "4g", 0, 0.2392, 0], ["P", "4i", 0.4767, 0, 0.3498], ["Se", "4i", 0.2822, 0, 0.1941], ["Se", "8j", 0.0759, 0.2463, 0.3283]], "relaxed_in": "r²SCAN+rVV10", "starting_structure": "a calculated one from the Materials Project"}, "values": {"has_imaginary_modes": true, "most_imaginary_frequency_cm-1": -9, "most_imaginary_at": "q = (1/3, 0, −1/3)", "highest_frequency_cm-1": 511, "optical_frequencies_at_gamma_cm-1": [10, 16, 41, 42, 53, 60, 63, 65, 69, 69, 78, 86, 90, 91, 98, 105, 113, 124, 124, 137, 149, 194, 202, 213, 231, 236, 237, 284, 415, 427, 452, 472, 500], "frequencies_at_zone_boundary_cm-1": {"q = (0, 0, 1/2)": [10, 12, 17, 25, 29, 36, 44, 49, 60, 62, 67, 69, 70, 80, 88, 89, 91, 100, 110, 117, 123, 125, 138, 145, 180, 205, 220, 227, 235, 244, 292, 405, 444, 453, 480, 492], "q = (1, 0, 1/2)": [19, 30, 36, 40, 42, 50, 50, 53, 60, 65, 67, 73, 74, 86, 87, 89, 90, 97, 112, 112, 123, 126, 131, 148, 178, 205, 220, 223, 236, 244, 291, 407, 431, 453, 478, 503], "q = (1, 0, 0)": [21, 28, 31, 36, 40, 42, 45, 60, 66, 67, 70, 75, 75, 76, 86, 88, 91, 99, 110, 119, 119, 123, 130, 149, 192, 204, 213, 229, 236, 239, 287, 414, 422, 454, 476, 511], "q = (1/2, 1/2, 0)": [21, 26, 33, 38, 39, 47, 49, 55, 62, 64, 67, 77, 79, 83, 87, 91, 95, 96, 106, 112, 114, 134, 141, 147, 187, 205, 211, 227, 237, 238, 279, 420, 428, 447, 472, 497], "q = (1/2, 1/2, 1/2)": [26, 30, 36, 39, 41, 45, 52, 58, 61, 64, 66, 73, 79, 83, 86, 94, 95, 95, 109, 111, 114, 136, 140, 149, 174, 208, 216, 222, 237, 242, 281, 410, 442, 452, 471, 496]}, "dispersion_cm-1": {"(ζ, 0, 0)": {"ζ = 0": [0, 0, 0, 10, 16, 41, 42, 53, 60, 63, 65, 69, 69, 78, 90, 91, 95, 98, 110, 113, 124, 124, 137, 149, 194, 202, 213, 231, 236, 237, 285, 415, 427, 452, 486, 500], "ζ = 1/2*": [16, 19, 23, 27, 34, 41, 42, 61, 63, 66, 68, 68, 71, 77, 89, 89, 92, 97, 110, 115, 122, 123, 135, 150, 193, 203, 213, 230, 236, 238, 286, 413, 426, 453, 481, 505], "ζ = 1": [21, 28, 31, 36, 40, 42, 45, 60, 66, 67, 70, 75, 75, 76, 86, 88, 91, 99, 110, 119, 119, 123, 130, 149, 192, 204, 213, 229, 236, 239, 287, 414, 422, 454, 476, 511]}, "(0, ζ, 0)": {"ζ = 0": [0, 0, 0, 13, 16, 41, 42, 53, 60, 64, 65, 69, 69, 78, 86, 90, 98, 103, 105, 113, 124, 124, 137, 149, 194, 202, 213, 231, 236, 237, 284, 425, 427, 452, 472, 500], "ζ = 1/2*": [22, 28, 35, 36, 38, 48, 49, 55, 62, 66, 67, 75, 78, 80, 90, 91, 92, 102, 106, 111, 114, 134, 141, 146, 187, 205, 211, 227, 237, 238, 279, 422, 428, 447, 470, 498], "ζ = 1": [21, 28, 31, 36, 40, 42, 45, 60, 66, 67, 70, 75, 75, 76, 86, 88, 91, 99, 110, 119, 119, 123, 130, 149, 192, 204, 213, 229, 236, 239, 287, 414, 422, 454, 476, 511]}, "(0, 0, ζ)": {"ζ = 0": [0, 0, 0, 10, 16, 41, 42, 53, 60, 63, 65, 69, 69, 78, 86, 90, 91, 98, 111, 113, 124, 128, 137, 149, 195, 202, 213, 231, 236, 239, 294, 415, 427, 452, 472, 500], "ζ = 1/4*": [3, 11, 15, 18, 33, 42, 43, 51, 56, 63, 65, 67, 70, 77, 88, 88, 92, 100, 112, 114, 124, 126, 138, 147, 187, 204, 216, 230, 236, 242, 293, 408, 437, 452, 475, 497], "ζ = 1/2": [10, 12, 17, 25, 29, 36, 44, 49, 60, 62, 67, 69, 70, 80, 88, 89, 91, 100, 110, 117, 123, 125, 138, 145, 180, 205, 220, 227, 235, 244, 292, 405, 444, 453, 480, 492]}}, "density_of_states": {"bin_width_cm-1": 40, "percent_of_modes": [13, 24, 20, 10, 3, 12, 2, 2, 0, 0, 5, 6, 3], "percent_imaginary": "<0.1"}, "mean_frequency_cm-1": null, "zero_point_energy_meV_per_atom": null, "vibrational_entropy_J_per_K_mol_atoms": null, "isochoric_heat_capacity_J_per_K_mol_atoms": null}, "ground_state": {"method": "r²SCAN+rVV10", "program": "our DFT code", "energy_above_hull_meV_per_atom": 0, "magnetic_order": "none"}, "notes_on_the_results": {"notes": ["The force constants are from frozen waves at 6 distinct wavevectors, on a superlattice that is at least 14 Å across. One more wave was calculated, where the interpolation was imaginary.", "There are imaginary modes at 1 of the 7 wavevectors that were calculated. The lowest calculated mode is 9i cm⁻¹ at q = (1/3, 0, −1/3). It has 74% of its kinetic energy on Se and 18% on Au. Se moves furthest. So the crystal would probably distort at 0 K, unless zero-point motion prevents it. Heat can make such a structure stable, which harmonic phonons can't show.", "The optical frequencies at Γ are without the shift of the longitudinal modes, which takes none above the highest.", "The sums over the modes don't count as values, since they need every mode to be real. With every imaginary mode taken as a real one of the same size, the sums over the zone give a mean frequency of 158 cm⁻¹, a zero-point energy of 29.5 meV per atom, and at 298 K an entropy of 41.6 and a heat capacity of 23.1 J/(K·mol of atoms). The lowest gap in the spectrum runs from 151 to 174 cm⁻¹.", "The dispersion's lines are in the reciprocal axes of the conventional cell, and run from Γ up to the wave that doubles the primitive cell. A point with * is interpolated, which is least sure for the lowest branches, and can make a real mode imaginary. At ζ = 0 the longitudinal modes have their shift for that direction. Here the interpolation may well make the lowest modes too soft."]}, "run_times": {"this_property": ["Our DFT code, r²SCAN+rVV10 single point (12 atoms, 96 k-points): 28 s on 4 vCPUs (AMD EPYC).", "Our DFT code, r²SCAN+rVV10 single point, 103 runs: from 8 s (12 atoms, 108 k-points) to 2.1 min (72 atoms, 18 k-points) on 16 vCPUs, summing to 60 min.", "Our DFT code, r²SCAN DFPT permittivity and Born charges with their ground state (12 atoms, 72 k-points, further k-points of its own for the field's response): 67 s on 16 vCPUs (AMD EPYC).", "phonopy, phonon spectrum and thermal properties from given force constants (12 atoms): 4 s on 4 vCPUs (AMD EPYC).", "phonopy, phonon density of states from given force constants (12 atoms): 3 s on 4 vCPUs (AMD EPYC).", "phonopy, phonon dispersion from given force constants (12 atoms): 2 s on 4 vCPUs (AMD EPYC).", "Together these used 16 vCPU-hours."]}}